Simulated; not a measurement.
{"formula": "Li2CaAl2Ge2", "space_group": "R-3m", "property": "Bader charges", "method": {"name": "r²SCAN, with Bader's analysis of the density", "program": "our DFT code", "known_error": "In our tests on over 100 crystals, our DFT code's and VASP's mean charges of an element differed by 0.01 e in the median, and by about 0.3 e at most, in perchlorates, where our DFT code's match a calculation with all the electrons."}, "notes": ["A Bader charge is not an oxidation state: in a salt it's usually smaller, and in an alloy it also counts how the atoms share the space.", "Our own script averages the atoms' charges, and gives any maximum of the density on a bond between two like atoms of a non-metal or metalloid to those atoms.", "Electrons between the atoms, as in an electride, count as an atom's unless the density has a maximum there."], "structure": {"cell": {"a": 4.258, "c": 24.678}, "sites": [["Li", "6c", 0, 0, 0.1483], ["Ca", "3a", 0, 0, 0], ["Al", "6c", 0, 0, 0.4431], ["Ge", "6c", 0, 0, 0.2567]], "relaxed_in": "r²SCAN", "starting_structure": "a calculated one from the Alexandria database"}, "values": {"mean_charges_e": {"Li": 0.85, "Ca": 1.41, "Al": 0.82, "Ge": -2.37}, "mean_basin_volumes_Å3": {"Li": 3.5, "Ca": 14.8, "Al": 15.3, "Ge": 38.4}}, "ground_state": {"method": "r²SCAN", "program": "our DFT code", "energy_above_hull_meV_per_atom": 17, "magnetic_order": "none"}, "run_times": {"this_property": ["Our DFT code, r²SCAN single point with Bader charges (7 atoms, 722 k-points): 16 s on 4 vCPUs (Intel Xeon)."]}}